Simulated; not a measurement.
{"formula": "Rb2U2VSe6", "space_group": "C2/m", "property": "magnetic ground state among collinear orders", "method": {"name": "r²SCAN+rVV10", "program": "our DFT code", "known_error": "On compounds of Ce, Yb and the actinides in our tests, it told rightly whether a magnet has a net moment or is an antiferromagnet in 29 of 41, and gave moments to 30 of 43 that have no magnetic order. Its competing phases and elements may have used any of our builds. Put on one zero, their energies agreed within 0.13 meV per atom in nine of ten, but about one magnetic run in fifty ended in another state."}, "notes": ["The moments are spins alone, and a site's is that within a sphere whose radius is about 0.4 of its atom's shortest bond.", "A label such as Se1 counts that element's sites, in the structure's order.", "The values with spin–orbit coupling rest on a further run, with no atom moved and the spins started along c. All the others leave it out. A small change in an actinide's spin doesn't show that the coupling matters little.", "The polarisation is averaged over about 0.1 eV.", "A partly filled 5f shell has several states in r²SCAN, and a calculation can end in one that is up to 0.1 eV per atom above the lowest, with another gap and another ranking of the magnetic orders.", "The moments on uranium are the spins alone, without the orbital moment, which opposes the spin and is usually as large or larger. The real moments on uranium, and their order, may be quite different, or they may vanish.", "r²SCAN+rVV10 can give a metal moments that are too large, or that the real one lacks, and can choose the wrong order."], "caution": "Some of these results are doubtful; see the notes after them.", "values": {"magnetic_order": "ferromagnetic", "kind_of_order_is_decided_in_this_method": false, "net_moment_μB_per_formula_unit": 7.0, "magnetisation_T": 0.24, "site_moments_μB": {"U": 2.13, "V": 2.36, "Se1": -0.08, "Se2": -0.08}, "spin_polarisation_at_fermi_level_percent": 100, "whole_band_gap_of_the_insulating_spin_eV": 2.71, "with_spin_orbit": {"sizes_of_spin_moments_μB": {"U": 1.97, "V": 2.38}, "net_spin_moment_μB_per_formula_unit": 6.78}, "without_it_on_the_same_k_points": {"sizes_of_spin_moments_μB": {"U": 2.13, "V": 2.36}, "net_spin_moment_μB_per_formula_unit": 7.0}, "list_of_orders": [{"order": "parallel spins", "energy_meV_per_magnetic_atom": 0}, {"order": "spins opposed in none of the U–U pairs at 4.01 Å, none of the U–V pairs at 4.01 Å, none at 4.04 Å and all at 8.41 Å", "energy_meV_per_magnetic_atom": 0.0}, {"order": "spins opposed in none of the U–U pairs at 4.01 Å, none of the U–V pairs at 4.01 Å, half at 4.04 Å and none at 8.41 Å", "energy_meV_per_magnetic_atom": 27}, {"order": "spins opposed in all of the U–U pairs at 4.01 Å, none of the U–V pairs at 4.01 Å, half at 4.04 Å and half at 8.41 Å", "energy_meV_per_magnetic_atom": 50}, {"order": "U opposed to V (spins opposed in none of the U–U pairs at 4.01 Å, all of the U–V pairs at 4.01 Å, all at 4.04 Å and all at 8.41 Å)", "energy_meV_per_magnetic_atom": 77}]}, "structure": {"cell": {"a": 7.016, "b": 12.023, "c": 8.438, "beta": 106.46}, "sites": [["Rb", "4g", 0, 0.1696, 0], ["U", "4h", 0, 0.3334, 0.5], ["V", "2c", 0, 0, 0.5], ["Se", "4i", 0.2525, 0, 0.311], ["Se", "8j", 0.2254, 0.1587, 0.6917]], "relaxed_in": "r²SCAN+rVV10", "starting_structure": "a calculated one from the Alexandria database"}, "ground_state": {"method": "r²SCAN+rVV10", "program": "our DFT code", "energy_above_hull_meV_per_atom": 20}, "repeats": [{"of": "relaxation and ground state", "report": ["VASP relaxed Rb₂U₂VSe₆ again in r²SCAN+rVV10, from our DFT code's structure but with its own starting spins, with VASP's own PAW files and energies of the elements. Our DFT code's values are in brackets.", "It has space group C2/m, with a = 7.016 Å (7.016 Å), b = 12.036 Å (12.023 Å), c = 8.452 Å (8.438 Å), β = 106.47° (106.46°), and no atom shifted by more than 0.005 Å within the cell.", "Formation energy: −1.484 eV per atom (−1.468).", "Volume: 31.11 Å³ per atom (31.03).", "Gap: 0.00 eV (0.00).", "Net moment: 7.00 μB per formula unit (7.00).", "Largest site moment: 2.37 μB (2.36).", "Magnetism: undecided, since the lowest states are too close to rank with confidence. One has opposed spins and no net moment, and the results here are for another, which is ferromagnetic, with a net moment of 7.00 μB per formula unit (μ₀M = 0.238 T). The moments within atomic spheres, whose radii are about 0.4 of each atom's shortest bond and so grow with it, are U 2.12, V 2.37, Se1 −0.08, Se2 −0.08 μB.", "This is the lowest state found from 13 collinear starts. On the structure relaxed from parallel spins, rougher runs with fewer k-points give the states these energies in meV per U or V atom, by the share of pairs that are opposed: parallel, 0; none of U–U at 4.01 Å, none of U–V at 4.01 Å, none at 4.04 Å and all at 8.42 Å, 0.0; none of U–U at 4.01 Å, none of U–V at 4.01 Å, half at 4.04 Å and all at 8.42 Å, +28; U opposed to V (none of U–U at 4.01 Å, all of U–V at 4.01 Å, all at 4.04 Å and all at 8.42 Å), +76; all of U–U at 4.01 Å, none of U–V at 4.01 Å, half at 4.04 Å and half at 8.42 Å, +92. With the full k-points, and relaxed only where that promised a gain, the best other state lies 0.1 meV per U or V atom higher. The list leaves out further states, from +96 up."], "run_times": {"this_calculation": ["VASP, r²SCAN+rVV10 single point, 2 runs (11 atoms, light settings): 10 min (18 k-points, spin-polarised) and 16 min (84 k-points) on 4 vCPUs.", "VASP, r²SCAN+rVV10 single point, 20 runs (spin-polarised): from 10 min (11 atoms, 96 k-points, light settings) to 2.2 h (11 atoms, 84 k-points, light settings) on 16 vCPUs, summing to 12 h.", "The learned potential PET-OMat, finite-difference Hessian to precondition DFT's relaxation (11 atoms): 7 s on 4 vCPUs (Intel Xeon).", "VASP, r²SCAN+rVV10 relaxation (11 atoms, 30 k-points, spin-polarised, 3 steps): 15 min on 16 vCPUs (AMD EPYC).", "VASP, r²SCAN+rVV10 single point with band energies (11 atoms, 192 k-points, bands at 233 k-points, spin-polarised): 36 min on 32 vCPUs (AMD EPYC).", "Together these used 214 vCPU-hours."]}}], "notes_on_the_results": {"notes": ["By their coarse meshes of k-points, the list's energies can be several meV off.", "The magnetic order is undecided, since the lowest states are too close to rank with confidence. One of them has opposed spins and no net moment, and the values are for another.", "This is the lowest state found from 13 collinear starts. The list's distances and energies, per U or V atom, are from rougher runs with fewer k-points, on the structure relaxed from parallel spins. With the full k-points, and relaxed only where that promised a gain, the best other state lies within 0.1 meV per U or V atom of it. The list leaves out further states, from +77 up.", "It is a half-metal, with its gap in the minority spin. r²SCAN puts the filled 5f levels of uranium too high and the empty ones too low, which can close a gap, and then makes its magnetic order and spin polarisation unreliable.", "The ground state's bands, in r²SCAN+rVV10, touch or overlap only slightly, and that functional can close a real gap."]}}